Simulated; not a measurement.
{"formula": "KSn2VCl8", "space_group": "P-1", "property": "relaxed structure and formation energy", "method": {"name": "r²SCAN+U+rVV10 (U = 1 eV on V)", "program": "dft", "known_error": "On oxides and halides with a U in our tests, it missed measured formation enthalpies by 0.03 eV per atom and volumes by 2% on average. Its competing phases and elements may have used any of our builds. Put on one zero, their energies agreed within 0.13 meV per atom in nine of ten, but about one magnetic run in fifty ended in another state."}, "notes": ["A learned potential took the relaxation's first steps, and DFT finished it. No distortion of lower symmetry was looked for, except any that an order of spins or orbitals brings, so the crystal may be unstable against one.", "The values with spin–orbit coupling rest on a further run, with no atom moved and the spins started along c. All the others leave it out.", "The hull is built from a list of measured and predicted phases of these elements, in the same method. Most of those were relaxed by a learned potential and then loosely by DFT, which in a few left the potential's cell as it was.", "The energies of the metals with a U, and of O₂, F₂ and Cl₂, each have a shift that is fitted to measured formation enthalpies.", "A label such as Cl1 counts that element's sites, in the structure's order.", "The formation energy is relative to bcc K, grey Sn, V's fitted energy and Cl₂'s fitted energy.", "Our list of phases has no other structure of this formula, so none was compared.", "In our tests on five chlorides and bromides, the gap in r²SCAN with a U was up to 1.5 eV too narrow.", "r²SCAN+U+rVV10 can choose the wrong magnetic order, or give one to a crystal that really has none."], "caution": "Some of these results are doubtful; see the notes after them.", "structure": {"cell": {"a": 6.354, "b": 6.49, "c": 8.19, "alpha": 87.18, "beta": 72.48, "gamma": 95.45}, "sites": [["K", "1a", 0, 0, 0], ["Sn", "2i", 0.3654, 0.4493, 0.2699], ["V", "1b", 0, 0, 0.5], ["Cl", "2i", 0.0986, 0.694, 0.6118], ["Cl", "2i", 0.2226, 0.1973, 0.6318], ["Cl", "2i", 0.2514, 0.5654, 0.0023], ["Cl", "2i", 0.3223, 0.0431, 0.2343]], "relaxed_in": "r²SCAN+U+rVV10 (U = 1 eV on V)", "before_relaxation": {"source": "a calculated one from the Alexandria database", "space_group": "P-1", "cell": {"a": 6.228, "b": 7.252, "c": 8.462, "alpha": 78.24, "beta": 75.28, "gamma": 88.09}, "sites": [["K", "1a", 0, 0, 0], ["Sn", "2i", 0.454, 0.3982, 0.267], ["V", "1b", 0, 0, 0.5], ["Cl", "2i", 0.1825, 0.7159, 0.5902], ["Cl", "2i", 0.1975, 0.1754, 0.6223], ["Cl", "2i", 0.2532, 0.6163, 0.0136], ["Cl", "2i", 0.3003, 0.075, 0.241]]}}, "values": {"formation_energy_eV_per_atom": -1.437, "energy_above_hull_meV_per_atom": 42, "band_gap_eV": 1.31, "gap_is_direct": false, "least_direct_gap_eV": 1.37, "density_g_per_cm3": 3.18, "volume_Å3_per_atom": 26.63, "magnetic_order": "ferromagnetic", "kind_of_order_is_decided_in_this_method": false, "net_moment_μB_per_formula_unit": 2.0, "formation_energy_with_spin_orbit_eV_per_atom": -1.432, "band_gap_with_spin_orbit_eV": 1.31, "dimensions_of_bonding": 3, "is_polar": false, "nearest_neighbours_Å": {"V–Cl": 2.35, "Sn–Cl": 2.61, "K–Cl": 3.07}, "neighbours": {"K": "10 Cl at 3.07 to 3.86 Å [2 more Cl at 4.20 Å]", "Sn": "5 Cl at 2.61 to 3.15 Å [1 more Cl at 3.36 Å]", "V": "6 Cl (2 at 2.35, 2 at 2.36 and 2 at 2.48 Å) [VCl₆ octahedron, angles 85 to 95°]", "Cl1": "1 V at 2.36 Å, 1 Sn at 2.86 Å (V–Cl–Sn 87°) and 1 K at 3.76 Å", "Cl2": "1 V at 2.35 Å, 1 K at 3.07 Å and 1 Sn at 3.15 Å", "Cl3": "2 Sn at 2.61 and 2.78 Å (103° apart) and 2 K at 3.37 and 3.86 Å", "Cl4": "1 V at 2.48 Å, 1 Sn at 2.66 Å (V–Cl–Sn 89°) and 1 K at 3.20 Å"}, "shortest_distances_of_other_pairs_Å": {"Sn–V": 3.6}, "lowest_mixture_of_other_formulas": [{"formula": "SnCl2", "space_group": "Pnma", "share_of_atoms": 0.375, "formation_energy_eV_per_atom": -1.144, "structure_is_from": "the Materials Project"}, {"formula": "K2SnCl6", "space_group": "P2_1/c", "share_of_atoms": 0.375, "formation_energy_eV_per_atom": -1.72, "structure_is_from": "the Materials Project"}, {"formula": "VCl2", "space_group": "P-3m1", "share_of_atoms": 0.25, "formation_energy_eV_per_atom": -1.623, "structure_is_from": "the Materials Project"}], "energy_above_that_mixture_meV_per_atom": 42}, "notes_on_the_results": {"notes": ["Another state ties with parallel spins, which are shown by convention.", "The lowest orders that were compared lie within 1 meV per magnetic atom of each other, so in this method the crystal would order only below about 10 K, if at all, unless other pairs of spins couple more strongly.", "The crystal's relaxation moved far from the starting structure.", "Through its 5 Cl, Sn shares a face with 1 V, and an edge with 1 Sn. Through its 6 Cl, V shares faces with 2 Sn. That count leaves out K.", "The magnetic order is undecided, since the lowest states are too close to rank with confidence.", "The gap depends on the order: in r²SCAN+U+rVV10 and on the same k-points, another state, with opposed spins and no net moment, has a gap that is 0.19 eV wider.", "Occupations of the d shells' natural orbitals, out of 1 for each spin, with U = 1 eV on V: V, majority 0.99 × 2, 0.35, 0.23, 0.16 and minority 0.26, 0.20, 0.10, 0.07, 0.06.", "The electrons with a U may settle in several states, and this is the lowest that a search found in this cell.", "The band gap is indirect, from the zone-boundary point k = (0.5, −0.5, 0.5) to Γ. Both edges of the gap belong to the majority spin. The least direct gap within one spin lies at the zone-boundary point k = (0, 0, 0.5). Here k is in the reciprocal axes of the conventional cell."]}, "run_times": {"relaxation_and_ground_state": ["The learned potential PET-OMat, first guess at the structure, which DFT may not use (12 atoms): 9 s on 4 vCPUs (AMD EPYC).", "r²SCAN+U+rVV10 single point, 19 runs (spin-polarised): from 5 s (24 atoms, 12 k-points, light settings) to 49 s (12 atoms, 144 k-points) on 16 vCPUs, summing to 5.9 min.", "r²SCAN+U+rVV10 single point, 9 runs (12 atoms, light settings): from 14 s (18 k-points) to 28 s (24 k-points, spin-polarised) on 4 vCPUs (Intel Xeon), summing to 3.3 min.", "r²SCAN+U+rVV10 search for the lowest filling of the orbitals, 2 runs (12 atoms, spin-polarised, light settings): 42 s (12 k-points) and 48 s (8 k-points) on 4 vCPUs (Intel Xeon).", "r²SCAN+U+rVV10 relaxation, 2 runs (12 atoms, spin-polarised): 23 s (36 k-points, 2 steps) and 47 s (32 k-points, 12 steps) on 16 vCPUs (Intel Xeon).", "r²SCAN+U+rVV10 single point with band energies, 3 runs (12 atoms, spin-polarised): from 15 s (18 k-points, bands at 15 k-points) to 33 s (144 k-points, bands at 145 k-points) on 16 vCPUs (Intel Xeon), summing to 79 s.", "r²SCAN+U+rVV10+SOC single point with band energies (12 atoms, 18 k-points, bands at 15 k-points): 9 s on 16 vCPUs (AMD EPYC).", "Together these used 2.6 vCPU-hours."]}}